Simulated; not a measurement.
{"formula": "Ag2VCl6", "space_group": "P2_1/c", "property": "relaxed structure and formation energy", "method": {"name": "r²SCAN+U+rVV10 (U = 1 eV on V)", "program": "dft", "known_error": "On oxides and halides with a U in our tests, it missed measured formation enthalpies by 0.03 eV per atom and volumes by 2% on average. Its competing phases and elements may have used any of our builds. Put on one zero, their energies agreed within 0.13 meV per atom in nine of ten, but about one magnetic run in fifty ended in another state."}, "notes": ["A learned potential took the relaxation's first steps, and DFT finished it. No distortion of lower symmetry was looked for, except any that an order of spins or orbitals brings, so the crystal may be unstable against one.", "The hull is built from a list of measured and predicted phases of these elements, in the same method. Most of those were relaxed by a learned potential and then loosely by DFT, which in a few left the potential's cell as it was.", "The energies of the metals with a U, and of O₂, F₂ and Cl₂, each have a shift that is fitted to measured formation enthalpies.", "A label such as Cl1 counts that element's sites, in the structure's order.", "The formation energy is relative to fcc Ag, V's fitted energy and Cl₂'s fitted energy.", "Our list of phases has no other structure of this formula, so none was compared.", "In our tests on five chlorides and bromides, the gap in r²SCAN with a U was up to 1.5 eV too narrow.", "r²SCAN+U+rVV10 can choose the wrong magnetic order, or give one to a crystal that really has none.", "A U can give moments to a compound with one d electron that really has none, as it does the metal SrVO₃, and VO₂, whose ions really pair."], "caution": "Some of these results are doubtful; see the notes after them.", "structure": {"cell": {"a": 6.294, "b": 6.56, "c": 11.347, "beta": 124.69}, "sites": [["Ag", "4e", 0.2173, 0.0773, 0.747], ["V", "2a", 0, 0, 0], ["Cl", "4e", 0.1141, 0.203, 0.4423], ["Cl", "4e", 0.2388, 0.6852, 0.4371], ["Cl", "4e", 0.3617, 0.0325, 0.2362]], "relaxed_in": "r²SCAN+U+rVV10 (U = 1 eV on V)", "before_relaxation": {"source": "a calculated one from the Alexandria database", "space_group": "P2_1/c", "cell": {"a": 6.869, "b": 6.396, "c": 12.067, "beta": 121.79}, "sites": [["Ag", "4e", 0.3095, 0.0009, 0.7857], ["V", "2a", 0, 0, 0], ["Cl", "4e", 0.0362, 0.2039, 0.4057], ["Cl", "4e", 0.2666, 0.6715, 0.4668], ["Cl", "4e", 0.3049, 0.1171, 0.2064]]}}, "values": {"formation_energy_eV_per_atom": -0.962, "energy_above_hull_meV_per_atom": 22, "band_gap_eV": 0.39, "gap_is_direct": false, "least_direct_gap_eV": 0.45, "density_g_per_cm3": 4.13, "volume_Å3_per_atom": 21.4, "magnetic_order": "ferromagnetic", "kind_of_order_is_decided_in_this_method": true, "net_moment_μB_per_formula_unit": 1.0, "dimensions_of_bonding": 3, "is_polar": false, "nearest_neighbours_Å": {"V–Cl": 2.3, "Ag–Cl": 2.65}, "neighbours": {"Ag": "8 Cl at 2.65 to 3.33 Å [1 more Cl at 3.82 Å]", "V": "6 Cl (2 at 2.30 and 4 at 2.34 Å) [VCl₆ octahedron]", "Cl1": "1 V at 2.30 Å and 3 Ag (1 at 2.69, 1 at 3.01 and 1 at 3.24 Å)", "Cl2": "1 V at 2.34 Å and 3 Ag (1 at 2.70, 1 at 2.86 and 1 at 3.33 Å)", "Cl3": "1 V at 2.34 Å and 2 Ag at 2.65 and 2.74 Å"}, "shortest_distances_of_other_pairs_Å": {"Ag–V": 3.61}, "lowest_mixture_of_other_formulas": [{"formula": "VCl3", "space_group": "P-1", "share_of_atoms": 0.444, "formation_energy_eV_per_atom": -1.498, "structure_is_from": "the Materials Project"}, {"formula": "Ag3Cl5", "space_group": "C2/m", "share_of_atoms": 0.296, "formation_energy_eV_per_atom": -0.551, "structure_is_by_analogy": true}, {"formula": "Ag3Cl4", "space_group": "P-1", "share_of_atoms": 0.259, "formation_energy_eV_per_atom": -0.596, "structure_is_by_analogy": true}], "energy_above_that_mixture_meV_per_atom": 22}, "notes_on_the_results": {"notes": ["The crystal's relaxation moved far from the starting structure.", "Through its 8 Cl, Ag shares a face with 1 V, edges with 4 Ag and 2 V, and corners with 6 Ag and 1 V. Through its 6 Cl, V shares faces with 2 Ag, edges with 4 Ag, and corners with 2 Ag.", "Occupations of the d shells' natural orbitals, out of 1 for each spin, with U = 1 eV on V: V, majority 0.99, 0.42, 0.39, 0.29, 0.25 and minority 0.33, 0.32, 0.16, 0.14, 0.10.", "The electrons with a U may settle in several states, and this is the lowest that a search found in this cell.", "The band gap is indirect, from a point near k = (0.42, 0, −0.23) to Γ. Both edges of the gap belong to the majority spin. The least direct gap within one spin lies at a point near k = (0.39, 0, −0.27). Here k is in the reciprocal axes of the conventional cell."]}, "run_times": {"relaxation_and_ground_state": ["The learned potential PET-OMat, first guess at the structure, which DFT may not use (18 atoms): 8 s on 4 vCPUs (Intel Xeon).", "r²SCAN+U+rVV10 single point, 25 runs: from 9 s (18 atoms, 60 k-points, light settings) to 2.2 min (72 atoms, 16 k-points, spin-polarised, light settings) on 16 vCPUs (Intel Xeon), summing to 18 min.", "r²SCAN+U+rVV10 single point, 6 runs (18 atoms, 18 k-points, spin-polarised, light settings): 18 to 27 s each on 4 vCPUs (Intel Xeon), summing to 2.3 min.", "r²SCAN+U+rVV10 search for the lowest filling of the orbitals, 2 runs (18 atoms, 8 k-points, spin-polarised, light settings): 67 s to 3.2 min each on 4 vCPUs (Intel Xeon).", "r²SCAN+U+rVV10 relaxation, 2 runs (18 atoms, spin-polarised): 30 s (60 k-points, 2 steps) and 92 s (48 k-points, 12 steps) on 16 vCPUs (Intel Xeon).", "r²SCAN+U+rVV10 single point with band energies, 3 runs (18 atoms, 96 k-points, spin-polarised): from 26 s (bands at 17 k-points) to 1.8 min (bands at 127 k-points) on 16 vCPUs (Intel Xeon), summing to 2.7 min.", "Together these used 6.5 vCPU-hours."]}}